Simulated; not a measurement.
{"formula": "C14H6AgN7O3", "space_group": "Cm", "property": "Seebeck coefficient against doping and temperature", "of": {"carriers": "electrons"}, "method": {"name": "Boltzmann equation at a constant relaxation time, on r²SCAN's bands with spin–orbit coupling and without rVV10", "program": "The DFT code and BoltzTraP2 26.3.1", "known_error": "In our only tests with gaps over 1 eV in r²SCAN, on three oxides and TiCoSb, whose gaps reach 2.2 eV, it fell short of all 14 measured coefficients, typically by a third. Our checks add no k-points between the lines that a note describes, so a value can occasionally be off by several times what they show, above all where many bands cross near an edge, as in a supercell."}, "notes": ["Each mass is that of one parabolic band with as many electrons and the same conductivity or Seebeck coefficient.", "While one sign of carrier conducts, the coefficient depends on how the relaxation time changes with energy, and not on its length. The second set of values has scattering in proportion to the density of states, which in doped crystals missed measurements by more, nearly always falling short, and sometimes had the wrong sign.", "The highest power factor is sought among the dopings of 10¹⁷ to 10²¹ per cm³ that give the coefficient the carriers' own sign, and leave the Fermi level within 0.5 eV of the gap.", "Doping only moves the Fermi level in the static crystal's bands, which is crude at 10²¹ per cm³. Phonon drag and polarons are left out, and whether the crystal can be so doped or so heated isn't calculated.", "The remaining notes are on the crystal's structure and ground state.", "r²SCAN+rVV10 puts Cu's and Ag's filled d levels too high, so such a compound's gap is typically 0.6 to 1.1 eV too narrow, and can close."], "caution": "Some of these results are doubtful; see the notes after them.", "values": {"net_doping_per_cm3": [1e+18, 1e+19, 1e+20, 1e+21], "seebeck_coefficient_microvolt_per_K": {"300 K": [-711, -513, -315, -125], "600 K": [-763, -564, -366, -165], "900 K": [-765, -582, -384, -180]}, "seebeck_coefficient_with_scattering_by_density_of_states_microvolt_per_K": {"300 K": [-686, -487, -292, -116], "600 K": [-751, -553, -354, -157], "900 K": [-729, -575, -377, -175]}, "seebeck_coefficient_by_axis_microvolt_per_K": {"best conducting": {"300 K": [-713, -514, -317, -126], "600 K": [-764, -566, -367, -166], "900 K": [-763, -584, -385, -182]}, "second": {"300 K": [-727, -528, -330, -133], "600 K": [-766, -568, -369, -164], "900 K": [-777, -580, -381, -176]}, "third": {"300 K": [-649, -451, -253, -71], "600 K": [-722, -523, -326, -136], "900 K": [-759, -560, -362, -166]}}, "conductivity_over_relaxation_time_1e18_per_ohm_m_s": {"300 K": [0.0065, 0.065, 0.65, 6.0], "600 K": [0.0054, 0.054, 0.53, 5.0], "900 K": [0.0045, 0.044, 0.44, 4.0]}, "conductivity_over_relaxation_time_by_axis_1e18_per_ohm_m_s": {"best conducting": {"300 K": [0.015, 0.15, 1.5, 14], "600 K": [0.013, 0.13, 1.3, 12], "900 K": [0.011, 0.11, 1.1, 9.8]}, "second": {"300 K": [0.003, 0.03, 0.3, 3.0], "600 K": [0.0027, 0.027, 0.27, 2.5], "900 K": [0.0022, 0.022, 0.22, 2.0]}, "third": {"300 K": [0.0011, 0.011, 0.11, 0.63], "600 K": [0.00061, 0.0061, 0.059, 0.46], "900 K": [0.00043, 0.0043, 0.042, 0.36]}}, "undoped_seebeck_coefficient_microvolt_per_K": {"900 K": 329}, "undoped_seebeck_coefficient_with_scattering_by_density_of_states_microvolt_per_K": {"900 K": 706}, "undoped_seebeck_coefficient_by_axis_microvolt_per_K": {"best conducting": {"900 K": 421}, "second": {"900 K": -905}, "third": {"900 K": -995}}, "undoped_conductivity_over_relaxation_time_1e18_per_ohm_m_s": {"900 K": 0.00084}, "undoped_conductivity_over_relaxation_time_by_axis_1e18_per_ohm_m_s": {"best conducting": {"900 K": 0.0024}, "second": {"900 K": 0.00015}, "third": {"900 K": 2.7e-05}}, "undoped_carriers_of_each_sign_per_cm3": {"900 K": 6.1e+16}, "fermi_level_above_the_conduction_band_bottom_eV": {"300 K": [-0.16, -0.1, -0.04, 0.04], "600 K": [-0.36, -0.24, -0.12, 0.02], "900 K": [-0.58, -0.4, -0.22, -0.03]}, "conductivity_mass_in_electron_masses": {"300 K": [4.3, 4.3, 4.4, 4.7], "600 K": [5.2, 5.2, 5.3, 5.7], "900 K": [6.4, 6.4, 6.4, 7.0]}, "seebeck_mass_in_electron_masses": {"300 K": [5.4, 5.4, 5.3, 4.8], "600 K": [4.0, 4.0, 4.0, 3.5], "900 K": [3.1, 3.1, 3.1, 2.7]}, "highest_power_factor_over_relaxation_time_1e10_W_per_m_K2_s": {"300 K": 10, "600 K": 14, "900 K": 13}, "doping_at_that_power_factor_per_cm3": {"300 K": 6e+20, "600 K": 8e+20, "900 K": 9e+20}, "seebeck_coefficient_at_that_power_factor_microvolt_per_K": {"300 K": -171, "600 K": -189, "900 K": -194}, "gap_of_these_bands_eV": 1.56}, "structure": {"cell": {"a": 7.266, "b": 24.226, "c": 5.238, "beta": 127.97}, "sites": [["Ag", "2a", 0.0185, 0, -0.0064], ["C", "4b", 0.0738, 0.1332, 0.6263], ["C", "4b", 0.1106, 0.0889, 0.4927], ["C", "4b", 0.2311, 0.1426, 0.9651], ["C", "4b", 0.2347, 0.3433, 0.0882], ["C", "4b", 0.2828, 0.3892, 0.9803], ["C", "4b", 0.3379, 0.2865, 0.5468], ["C", "4b", 0.3812, 0.3319, 0.4183], ["O", "2a", 0.3621, 0, 0.0304], ["O", "2a", 0.5057, 0, 0.5379], ["O", "2a", 0.7374, 0, 0.4057], ["N", "2a", 0.5358, 0, 0.3277], ["N", "4b", 0.3043, 0.2507, 0.659], ["N", "4b", 0.3605, 0.1495, 0.2419], ["N", "4b", 0.4667, 0.4221, 0.1768], ["H", "4b", 0.0866, 0.3172, 0.919], ["H", "4b", 0.1692, 0.3998, 0.7254], ["H", "4b", 0.2589, 0.0616, 0.6458]], "relaxed_in": "r²SCAN+rVV10", "starting_structure": "a measured one from the Crystallography Open Database"}, "ground_state": {"method": "r²SCAN+rVV10", "program": "dft", "energy_above_hull_meV_per_atom": 475, "magnetic_order": "none"}, "notes_on_the_results": {"notes": ["The undoped crystal's own electrons and holes change the coefficient by 10 μV/K or more up to 10¹⁸ per cm³ at 900 K, and the second set's often at heavier doping and lower temperature too. Those values hang on the gap, and on giving electrons and holes the same relaxation time. r²SCAN usually makes a gap too narrow. HSE06 gives these bands a gap of 2.79 eV.", "The bands have a gap of 1.56 eV, against a gap of 1.58 eV without spin–orbit coupling.", "The sums count the calculated bands' states within 1.2 eV of the band edges, with BoltzTraP2's limit on the Fermi function's argument (fd._FD_XMAX) set to 60. For the second set, our script finds the mean squared velocity at each energy in bins of 0.005 meV, on up to eight randomly shifted k-meshes.", "BoltzTraP2 interpolated the bands from 685 k-points that symmetry leaves distinct, and misses further points near the edges by about 1 meV. The crystal's lattice planes lie up to 12.1 Å apart, so each k-point near a band edge was put on a line of 16 across the zone, at right angles to those planes. As a check, the sums were repeated with lines of half as many, and with a Fourier series that is smoother from one line to the next, each time with other random shifts. That changes the given tables of Seebeck coefficients and conductivities by 4% or less, with a coefficient's size taken as at least 86 μV/K and at most 500.", "The undoped values hang on the gap, and the coefficient above all on the assumption that electrons and holes have the same relaxation time. At 900 K they hold only for a perfect crystal, since a real one's defects can outnumber so few carriers. At 300 and 600 K so few carriers cross the gap that they aren't given.", "The values without an axis are for grains of all orientations side by side. In so low a symmetry the axes are the conductivity's principal ones, which are found anew at each doping and temperature. It can conduct under 5% as well along the third as it does at best, so the coefficient there is of little use.", "The remaining notes are on the crystal's structure and ground state.", "Its volume ends 5% smaller than in the measured structure from which it began. The calculation leaves out thermal and zero-point expansion."]}, "run_times": {"this_property": ["r²SCAN single point (31 atoms, 30 k-points): 28 s on 4 vCPUs (AMD EPYC).", "r²SCAN single point (31 atoms, 112 k-points): 20 s on 16 vCPUs (AMD EPYC).", "r²SCAN single point with band energies, 3 runs (31 atoms, 30 k-points): from 11 s (bands at 17 k-points) to 21 s (bands at 93 k-points) on 16 vCPUs (AMD EPYC), summing to 52 s.", "r²SCAN+SOC single point with band energies, 2 runs (31 atoms, 30 k-points): 51 s (bands at 43 k-points) and 1.7 min (bands at 165 k-points) on 16 vCPUs (AMD EPYC).", "r²SCAN+SOC single point with band energies, 3 runs (31 atoms, 30 k-points): from 3.3 min (bands at 175 k-points) to 8.2 min (bands at 174 k-points) on 16 vCPUs (Intel Xeon), summing to 17 min.", "BoltzTraP2, band interpolation and Boltzmann transport, 3 runs (31 atoms, 16 bands): from 17 s (381 irreducible k-points) to 29 s (685 irreducible k-points) on 4 vCPUs (AMD EPYC), summing to 74 s.", "Together these used 5.6 vCPU-hours."]}}